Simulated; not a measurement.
{"formula": "SrLa4Mg5", "space_group": "P4/mmm", "property": "relaxed structure and formation energy", "method": {"name": "r²SCAN", "program": "dft", "known_error": "On alloys and other crystals with few anions or none in our tests, it missed measured formation enthalpies by 0.05 eV per atom and volumes by 1.5% on average. Its competing phases and elements may have used any of our builds. Put on one zero, their energies agreed within 0.13 meV per atom in nine of ten, but about one magnetic run in fifty ended in another state."}, "notes": ["A learned potential took the relaxation's first steps, and DFT finished it. No distortion of lower symmetry was looked for, except any that an order of spins or orbitals brings, so the crystal may be unstable against one.", "The hull is built from a list of measured and predicted phases of these elements, in the same method. Most of those were relaxed by a learned potential and then loosely by DFT, which in a few left the potential's cell as it was.", "The states at the Fermi level are averaged over about 0.1 eV.", "A label such as La1 counts that element's sites, in the structure's order.", "The formation energy is relative to fcc Sr (ferromagnetic in r²SCAN, unlike the real metal; the moments lower that metal by about 8 meV per Sr atom), double hcp La and hcp Mg.", "Our list of phases has no other structure of this formula, so none was compared."], "caution": "Some of these results are doubtful; see the notes after them.", "structure": {"cell": {"a": 4.025, "c": 20.12}, "sites": [["Sr", "1a", 0, 0, 0], ["La", "2g", 0, 0, 0.2084], ["La", "2g", 0, 0, 0.4016], ["Mg", "1d", 0.5, 0.5, 0.5], ["Mg", "2h", 0.5, 0.5, 0.1116], ["Mg", "2h", 0.5, 0.5, 0.3047]], "relaxed_in": "r²SCAN", "before_relaxation": {"source": "a calculated one from the Alexandria database", "space_group": "P4/mmm", "cell": {"a": 4.013, "c": 19.99}, "sites": [["Sr", "1a", 0, 0, 0], ["La", "2g", 0, 0, 0.2087], ["La", "2g", 0, 0, 0.4022], ["Mg", "1d", 0.5, 0.5, 0.5], ["Mg", "2h", 0.5, 0.5, 0.1118], ["Mg", "2h", 0.5, 0.5, 0.3046]]}}, "values": {"formation_energy_eV_per_atom": -0.108, "energy_above_hull_meV_per_atom": 13, "cohesive_energy_eV_per_atom": 2.72, "band_gap_eV": 0.0, "states_at_fermi_level_per_eV_per_atom": 0.84, "unenhanced_sommerfeld_coefficient_mJ_per_K2_per_mol_of_atoms": 1.97, "density_g_per_cm3": 3.9, "volume_Å3_per_atom": 32.6, "magnetic_order": "ferrimagnetic", "kind_of_order_is_decided_in_this_method": false, "net_moment_μB_per_formula_unit": 0.2, "dimensions_of_bonding": 3, "is_polar": false, "nearest_neighbours_Å": {"La–Mg": 3.44, "Sr–Mg": 3.62}, "neighbours": {"Sr": "8 Mg at 3.62 Å and 4 Sr at 4.03 Å", "La1": "8 Mg (4 at 3.44 and 4 at 3.45 Å) and 5 La (1 at 3.89 and 4 at 4.03 Å)", "La2": "8 Mg (4 at 3.45 and 4 at 3.47 Å) and 6 La (1 at 3.89, 1 at 3.96 and 4 at 4.03 Å)", "Mg1": "8 La at 3.47 Å", "Mg2": "4 La at 3.45 Å and 4 Sr at 3.62 Å", "Mg3": "8 La (4 at 3.44 and 4 at 3.45 Å)"}, "shortest_distances_of_other_pairs_Å": {"Mg–Mg": 3.89}, "lowest_mixture_of_other_formulas": [{"formula": "LaMg", "space_group": "Pm-3m", "share_of_atoms": 0.6, "formation_energy_eV_per_atom": -0.125, "structure_is_from": "the Materials Project"}, {"formula": "LaMg2", "space_group": "Fd-3m", "share_of_atoms": 0.3, "formation_energy_eV_per_atom": -0.15, "structure_is_from": "the Materials Project"}, {"formula": "Sr", "share_of_atoms": 0.1}], "energy_above_that_mixture_meV_per_atom": 13}, "notes_on_the_results": {"notes": ["The relaxed crystal is itself among the listed phases, one from Alexandria.", "The magnetic order is undecided, since the lowest states are too close to rank with confidence. DFT often gives a metal weak moments that the real one lacks, so this one's may not be real."]}, "run_times": {"relaxation_and_ground_state": ["The learned potential PET-MAD, first guess at the structure, which DFT may not use (10 atoms): 12 s on 4 vCPUs (AMD EPYC).", "r²SCAN single point, 8 runs (10 atoms): from 10 s (98 k-points, light settings) to 29 s (288 k-points) on 4 vCPUs (AMD EPYC), summing to 3.1 min.", "r²SCAN single point, 6 runs (spin-polarised): from 9 s (20 atoms, 50 k-points, light settings) to 22 s (10 atoms, 288 k-points) on 16 vCPUs, summing to 81 s.", "r²SCAN relaxation (10 atoms, 128 k-points, spin-polarised, 4 steps): 21 s on 16 vCPUs (AMD EPYC).", "r²SCAN single point with band energies (10 atoms, 288 k-points, bands at 96 k-points, spin-polarised): 26 s on 16 vCPUs (AMD EPYC).", "Together these used 47 vCPU-minutes."]}}